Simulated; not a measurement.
{"formula": "V3Si", "space_group": "Pm-3n", "property": "relaxed structure and ground state", "method": {"name": "BLYP", "program": "dft", "in_general": "The crystal is relaxed with density functional theory in a plane-wave PAW code, using BLYP, a GGA functional, with spin. DFT starts from a learned potential's guess (PET-MAD or PET-OMat) where that lies near the starting structure, and from the starting structure too where the guess goes far. A few collinear magnetic orders are tried wherever a moment survives, and the relaxation keeps the starting symmetry unless such an order lowers it. All this is at 0 K, for perfectly ordered crystals, without zero-point energy, spin–orbit coupling, a Hubbard U or long-range dispersion forces."}, "structure": {"cell": {"a": 4.754}, "sites": [["V", "6c", 0.25, 0, 0.5], ["Si", "2a", 0, 0, 0]], "relaxed_in": "BLYP", "starting_structure": "a measured one from the Crystallography Open Database", "before_relaxation": {"space_group": "Pm-3n", "cell": {"a": 4.732}, "sites": [["V", "6c", 0.25, 0, 0.5], ["Si", "2a", 0, 0, 0]]}}, "values": {"volume_Å3_per_atom": 13.43, "density_g_per_cm3": 5.59, "formation_energy_eV_per_atom": -0.312, "band_gap_eV": 0.0, "magnetic_order": "none"}, "measured": ["Measured at an unlisted temperature: a = 4.732 Å (Kitchingman et al., Journal of Applied Crystallography 12, 473, 1979; COD 2300555). The relaxed volume is 1.4% larger."], "notes_on_the_results": {"notes": ["Relaxed V₃Si: space group Pm-3n, 8 atoms in the primitive cell, 13.43 Å³ per atom, 5.59 g/cm³", "Neighbours: V has 10 V (2 at 2.38 and 8 at 2.91 Å) and 4 Si at 2.66 Å. Si has 12 V at 2.66 Å [icosahedron].", "Formation energy: −0.312 eV per atom, from bcc V (space group Im-3m) and Si (space group Fd-3m).", "Magnetism: no moments. No lower state came from starting with parallel or opposed spins.", "Band gap (BLYP): none, so it is a metal. The density of states at the Fermi level, averaged over about 0.1 eV, is 2.06 per eV per atom."]}, "run_times": {"this_calculation": ["BLYP single point, 11 runs: from 2 s (8 atoms, 432 k-points, light settings) to 86 s (16 atoms, 250 k-points, spin-polarised, light settings) on 4 vCPUs, summing to 4.1 min.", "BLYP single point (16 atoms, 6×6×6 k-mesh, spin-polarised, light settings): 22 s on 16 vCPUs (AMD EPYC).", "BLYP relaxation (8 atoms, 500 k-points, 5 steps): 12 s on 4 vCPUs (AMD EPYC).", "BLYP single point with band energies, 2 runs (8 atoms, 500 k-points, bands at 85 k-points): 5 to 8 s each on 4 vCPUs.", "Together these used 24 vCPU-minutes."]}}